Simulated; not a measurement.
{"formula": "KCdRuCl6", "space_group": "P312", "property": "a calculation that gave no result", "of": {"calculation": "magnetocrystalline anisotropy", "settings": {"functional": "r2SCAN", "self-consistent": false}}, "method": {"name": "magnetocrystalline anisotropy, for the crystal as relaxed in r²SCAN+rVV10", "program": "dft"}, "notes": ["The remaining notes are on the crystal's structure and ground state.", "Without a U, the gap in r²SCAN+rVV10 of a compound with moments on an open d shell can be several times too narrow.", "r²SCAN+rVV10 can choose the wrong magnetic order, or give one to a crystal that really has none."], "caution": "The crystal's structure or ground state is in some doubt; see the notes after the results.", "structure": {"cell": {"a": 6.523, "c": 6.643}, "sites": [["K", "1a", 0, 0, 0], ["Cd", "1d", "1/3", "2/3", 0.5], ["Ru", "1f", "2/3", "1/3", 0.5], ["Cl", "6l", 0.3751, 0.0302, 0.2952]], "relaxed_in": "r²SCAN+rVV10", "starting_structure": "a calculated one from the Alexandria database"}, "ground_state": {"method": "r²SCAN+rVV10", "program": "dft", "energy_above_hull_meV_per_atom": 36, "magnetic_order": "antiferromagnetic"}, "notes_on_the_results": {"notes": ["The anisotropy is not settled, since second variation couldn't be solved, and self-consistent runs alone aren't made for an order of so low a symmetry. The finest k-mesh has 32 points, with a smearing of 0.05 eV.", "The remaining notes are on the crystal's structure and ground state.", "The ground state leaves out spin–orbit coupling, which is strong on Ru, and can change or remove the moments, and with them the order and any gap."]}, "run_times": {"this_calculation": ["r²SCAN single point with force-theorem magnetic anisotropy, stopped by an error (18 atoms, 32 k-points, spin-polarised): 2.1 min on 16 vCPUs (Intel Xeon).", "r²SCAN single point (18 atoms, 32 k-points, spin-polarised): 40 s on 16 vCPUs (Intel Xeon).", "pymatgen, Ewald sums of magnetic dipoles: 1 s on 4 vCPUs (AMD EPYC).", "Together these used 44 vCPU-minutes."]}}